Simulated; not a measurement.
{"material": "amorphous SiO₂/largely crystalline HfO₂ with an oxide layer of 75% Ge and 25% Sr", "family": "dipole layers between amorphous silica and largely crystalline hafnia", "design": {"dopant": "Ge", "codopant": "Sr", "share": 25}, "added_cations_1e14_per_cm2": {"Ge": 5.44, "Sr": 1.81}, "method": "Learned potentials made this structure. NEP89 quenched the two films, and PET-MAD relaxed them, and then, with every mass set to 25 u, melted the middle of the stack at 5000 K, held it at 3200 K for 4.5 ps, cooled it to 1400 K in 9 ps and then to 100 K, and relaxed it. r²SCAN at 500 eV (PAW, Γ point, dipole correction) then relaxed it for up to 12 steps, towards 0.12 eV/Å. Atoms tagged 0 stayed where the potentials put them, and those tagged 2 moved as one body. The undoped stacks' and crystalline oxides' values were calculated beforehand in the DFT code, with the same PAW files. A threshold shift is the vacuum step of a blank, which is the same stack with a layer of HfO₂, less this stack's.", "check_against_measurements": "This method missed its check: for six elements, differences between mean shifts were 0.32 V off, where 0.25 was allowed and predicting no change gives 0.44. That supports a large change's direction, and not its size. The other quantities are unchecked. No measured shift was compared for Ge. Measured with Sr alone, in other stacks: the most negative of five caps of unknown dose (Kirsch et al., Applied Physics Letters, 2008), whose shifts were 0.25 to 0.6 V in size (Sivasubramani et al., VLSI Symposium 2007).", "limits": "There is no silicon channel, gate metal or fixed charge, and the layer was put at the interface by hand. The potentials have no explicit long-range electrostatics. PET-MAD's energies favour large dipoles more than r²SCAN's do, so it probably exaggerates differences between layers. The slab's free faces can set its gap. The melt's height is fixed by an assumed volume for each oxide, which the added thickness mostly repeats.", "note": "This is one small glass. Its step scatters from glass to glass by 0.6 to 1.2 V, depending on the layer, so only the mean of many is a prediction. A state's shares are as the DFT code divides it among the atoms, and another division would give other shares.", "zero_of_the_shifts": "The blank only adds HfO₂ to HfO₂, which should shift nothing, yet its vacuum step lies 0.26 ± 0.05 V from that of the stack with no layer, for an unknown cause. So the zero of these shifts is unsure by about that much, and those from the blank were mostly more negative than the measured ones.", "threshold_shift_of_all_cells_V": {"mean": -0.5, "standard_error": 0.07, "cells": 128, "mean_from_the_stack_with_no_layer": -0.235}, "r2SCAN": {"vacuum_step_hafnia_less_silica_eV": -1.553, "slab_gap_eV": 3.613, "highest_filled_state_shares": {"O": 0.95, "Si": 0.04, "Hf": 0.0, "Ge": 0.0, "Sr": 0.01}, "lowest_empty_state_shares": {"O": 0.4, "Si": 0.0, "Hf": 0.6, "Ge": 0.01, "Sr": 0.0}, "threshold_shift_V": -0.446, "largest_force_left_eV_per_angstrom": 0.113, "dopants": {"Ge": {"effective_coordination_number": 4.25, "oxygen_bond_angstrom": 1.771, "share_of_its_oxygens_on_Si": 0.33, "share_of_its_oxygens_on_Hf": 0.62}, "Sr": {"effective_coordination_number": 5.42, "oxygen_bond_angstrom": 2.564, "share_of_its_oxygens_on_Si": 0.62, "share_of_its_oxygens_on_Hf": 0.62}}, "Si_O_Si_bridges": 42, "oxygens_on_one_Si": 12, "O_O_bonds": 0}, "HSE06_on_that_structure": {"vacuum_step_hafnia_less_silica_eV": -1.674, "slab_gap_eV": 4.694}, "structure_from_the_learned_potentials": {"cell_angstrom": [10.5, 10.5, 29.0], "elements": "O O O O Si O O Si O O O Si O O Si O O Si O O O O O O O O O O Si O Si O Si O O Si O Si O O O O Si O Si O O Si O O Si Si Si O O Si O O O O O Si Si O Si Si O Si Si Si O O O O O O O O O O O Hf Hf O Hf Hf O O O O O O O O O O O O O Hf O Hf O Hf O O O Hf O O O O Hf O O O O O Hf O Hf O Hf Hf Hf Hf Hf Hf Hf Hf O O O Hf Hf O O Hf O O O Hf O Hf O O O Ge O O O Ge Sr Ge Ge O O O Sr O Ge Ge O O O O", "tags": "1011110101001111001100110100100110001000100101010101011100000001010010011121111122212121112221212222221212111222111122121121111121221222222211121111111111111111111111", "positions_angstrom": [[1.1, 2.081, 9.738], [8.316, 8.392, 5.486], [5.488, 4.121, 11.332], [2.619, 9.314, 14.559], [10.427, 2.519, 10.725], [9.371, 5.911, 14.313], [6.318, 6.711, 5.308], [4.325, 3.533, 10.369], [1.421, 1.264, 5.561], [6.926, 1.069, 10.015], [6.534, 1.057, 5.986], [5.37, 5.598, 5.999], [4.998, 9.856, 10.383], [4.111, 4.819, 9.433], [6.241, 0.82, 13.693], [7.318, 0.431, 12.524], [9.181, 1.003, 5.628], [1.27, 0.757, 8.858], [9.418, 1.254, 10.884], [7.861, 2.901, 11.857], [0.269, 9.429, 5.762], [5.67, 9.144, 5.794], [8.026, 7.155, 12.38], [3.803, 7.508, 9.195], [2.613, 5.385, 7.602], [5.951, 7.418, 10.751], [7.86, 4.992, 8.164], [8.038, 2.604, 7.344], [2.215, 2.94, 12.592], [3.978, 0.631, 5.762], [2.709, 4.539, 6.218], [8.637, 6.129, 10.147], [4.533, 8.287, 10.455], [3.137, 3.019, 6.515], [5.168, 0.045, 8.06], [8.206, 8.943, 8.386], [1.412, 9.943, 9.848], [0.126, 0.5, 6.145], [1.202, 4.577, 5.626], [2.591, 0.856, 7.932], [0.612, 3.033, 12.109], [9.595, 8.329, 7.808], [6.825, 8.054, 6.069], [4.278, 6.14, 14.35], [2.78, 1.459, 6.43], [4.688, 2.12, 9.627], [8.992, 4.563, 5.824], [7.616, 7.317, 10.783], [10.44, 6.802, 5.834], [3.039, 3.118, 11.219], [10.389, 5.257, 6.307], [1.61, 8.648, 10.931], [3.793, 6.082, 8.443], [0.872, 9.072, 12.376], [9.72, 3.841, 10.079], [7.853, 1.356, 11.299], [3.939, 5.173, 5.33], [8.042, 10.459, 7.821], [7.034, 8.044, 7.698], [0.086, 0.824, 7.757], [4.993, 6.322, 7.4], [9.786, 8.22, 6.192], [7.77, 4.099, 6.814], [8.094, 8.694, 9.995], [9.235, 4.966, 9.033], [5.414, 0.663, 9.532], [6.305, 4.276, 6.156], [5.329, 0.082, 6.437], [7.894, 6.347, 13.835], [7.97, 1.132, 6.709], [10.423, 5.112, 7.941], [1.004, 7.262, 10.485], [3.472, 0.988, 15.887], [4.829, 3.959, 20.12], [5.707, 7.373, 23.638], [7.403, 5.831, 19.191], [3.763, 2.506, 18.322], [9.215, 7.097, 17.162], [4.829, 7.507, 19.994], [1.279, 4.617, 15.667], [8.469, 2.122, 21.876], [1.749, 9.119, 23.265], [4.336, 0.37, 22.165], [1.968, 0.386, 19.691], [9.583, 3.872, 22.165], [5.424, 5.716, 19.362], [5.748, 5.617, 21.682], [1.499, 6.65, 13.923], [7.086, 0.549, 19.919], [3.742, 4.43, 16.091], [8.149, 7.368, 23.691], [2.897, 0.37, 23.689], [3.22, 5.62, 21.877], [2.244, 6.912, 16.305], [0.456, 7.372, 23.637], [5.17, 6.481, 17.431], [5.707, 3.869, 23.64], [0.499, 9.118, 21.68], [2.897, 3.869, 23.692], [1.749, 5.619, 23.264], [8.148, 0.369, 23.689], [7.001, 9.119, 23.266], [1.775, 9.275, 17.732], [1.749, 2.118, 23.265], [0.601, 5.405, 17.935], [0.497, 5.62, 21.678], [7.463, 8.57, 18.588], [5.598, 5.551, 15.704], [7.069, 2.766, 18.624], [3.22, 2.121, 21.876], [8.471, 9.119, 21.876], [8.469, 5.621, 21.875], [0.223, 6.38, 15.959], [9.842, 7.378, 19.889], [6.473, 3.797, 16.096], [1.714, 3.806, 19.792], [8.148, 3.871, 23.692], [5.747, 2.112, 21.683], [2.346, 3.937, 17.477], [0.497, 2.111, 21.681], [3.278, 0.558, 17.804], [9.473, 2.834, 19.535], [7.0, 2.118, 23.267], [5.814, 9.396, 19.462], [3.186, 7.583, 17.89], [1.301, 5.759, 19.704], [0.826, 2.069, 19.541], [6.781, 1.957, 16.701], [4.334, 3.871, 22.169], [5.411, 2.107, 19.535], [2.897, 7.369, 23.69], [5.748, 9.118, 21.682], [4.374, 9.204, 17.989], [9.586, 0.371, 22.163], [7.0, 5.62, 23.267], [3.22, 9.12, 21.875], [0.457, 3.872, 23.634], [4.335, 7.372, 22.166], [5.707, 0.371, 23.638], [0.456, 0.37, 23.637], [10.459, 8.379, 15.137], [0.834, 9.291, 19.483], [5.507, 0.844, 17.749], [9.586, 7.37, 22.163], [2.042, 7.65, 19.688], [4.878, 10.48, 13.554], [5.767, 2.394, 13.584], [1.263, 8.433, 13.964], [3.161, 5.596, 18.705], [1.416, 2.103, 17.623], [2.454, 1.5, 13.27], [8.408, 1.454, 19.114], [0.196, 5.724, 12.049], [6.492, 3.648, 12.628], [8.469, 7.114, 18.74], [7.043, 7.039, 15.022], [2.502, 4.277, 13.385], [8.466, 0.982, 17.388], [8.262, 9.153, 16.108], [3.218, 8.461, 11.407], [2.737, 5.395, 14.788], [3.325, 0.369, 14.291], [6.921, 5.014, 13.592], [6.964, 0.623, 15.12], [9.823, 0.303, 19.85], [4.474, 0.355, 20.077]]}, "structure_after_r2SCAN": {"cell_angstrom": [10.5, 10.5, 29.0], "elements": "O O O O Si O O Si O O O Si O O Si O O Si O O O O O O O O O O Si O Si O Si O O Si O Si O O O O Si O Si O O Si O O Si Si Si O O Si O O O O O Si Si O Si Si O Si Si Si O O O O O O O O O O O Hf Hf O Hf Hf O O O O O O O O O O O O O Hf O Hf O Hf O O O Hf O O O O Hf O O O O O Hf O Hf O Hf Hf Hf Hf Hf Hf Hf Hf O O O Hf Hf O O Hf O O O Hf O Hf O O O Ge O O O Ge Sr Ge Ge O O O Sr O Ge Ge O O O O", "tags": "1011110101001111001100110100100110001000100101010101011100000001010010011121111122212121112221212222221212111222111122121121111121221222222211121111111111111111111111", "positions_angstrom": [[1.084, 2.047, 9.792], [8.316, 8.392, 5.486], [5.545, 4.189, 11.202], [2.537, 9.676, 14.664], [10.392, 2.54, 10.733], [9.264, 6.232, 14.404], [6.318, 6.711, 5.308], [4.325, 3.555, 10.356], [1.421, 1.264, 5.561], [6.907, 1.143, 10.059], [6.534, 1.057, 5.986], [5.37, 5.598, 5.999], [5.045, 9.848, 10.378], [4.09, 4.791, 9.379], [6.126, 1.175, 13.761], [7.184, 0.659, 12.62], [9.181, 1.003, 5.628], [1.27, 0.757, 8.858], [9.375, 1.302, 11.005], [7.861, 3.043, 11.896], [0.269, 9.429, 5.762], [5.67, 9.144, 5.794], [8.105, 7.368, 12.335], [3.802, 7.496, 9.215], [2.613, 5.385, 7.602], [5.967, 7.42, 10.743], [7.86, 4.992, 8.164], [8.038, 2.604, 7.344], [2.132, 3.171, 12.587], [3.978, 0.631, 5.762], [2.709, 4.539, 6.218], [8.639, 6.138, 10.157], [4.55, 8.289, 10.459], [3.137, 3.019, 6.515], [5.168, 0.045, 8.06], [8.206, 8.943, 8.386], [1.445, 9.934, 9.795], [0.126, 0.5, 6.145], [1.202, 4.577, 5.626], [2.591, 0.856, 7.932], [0.559, 3.208, 12.054], [9.595, 8.329, 7.808], [6.825, 8.054, 6.069], [4.118, 6.544, 14.212], [2.78, 1.459, 6.43], [4.622, 2.097, 9.672], [8.992, 4.563, 5.824], [7.634, 7.364, 10.763], [10.44, 6.802, 5.834], [3.064, 3.257, 11.291], [10.389, 5.257, 6.307], [1.638, 8.741, 10.958], [3.793, 6.082, 8.443], [0.967, 9.4, 12.334], [9.644, 3.777, 10.004], [7.799, 1.489, 11.36], [3.939, 5.173, 5.33], [8.042, 10.459, 7.821], [7.034, 8.044, 7.698], [0.086, 0.824, 7.757], [4.993, 6.322, 7.4], [9.786, 8.22, 6.192], [7.77, 4.099, 6.814], [8.099, 8.733, 9.982], [9.235, 4.966, 9.033], [5.415, 0.676, 9.541], [6.305, 4.276, 6.156], [5.329, 0.082, 6.437], [7.83, 6.644, 13.809], [7.97, 1.132, 6.709], [10.423, 5.112, 7.941], [0.954, 7.36, 10.626], [3.325, 1.519, 15.918], [4.682, 4.728, 20.079], [5.528, 8.158, 23.596], [7.224, 6.594, 19.15], [3.628, 3.233, 18.306], [9.076, 7.763, 17.137], [4.665, 8.281, 19.94], [1.195, 5.162, 15.691], [8.291, 2.906, 21.833], [1.571, 9.903, 23.222], [4.157, 1.155, 22.123], [1.804, 1.152, 19.76], [9.405, 4.657, 22.123], [5.254, 6.484, 19.33], [5.569, 6.401, 21.64], [1.408, 7.034, 13.953], [6.951, 1.325, 19.895], [3.618, 5.0, 16.083], [7.97, 8.153, 23.648], [2.718, 1.154, 23.646], [3.042, 6.405, 21.834], [1.927, 7.649, 16.444], [0.278, 8.156, 23.594], [4.983, 7.169, 17.364], [5.528, 4.654, 23.598], [0.32, 9.903, 21.637], [2.719, 4.654, 23.65], [1.57, 6.404, 23.222], [7.97, 1.154, 23.646], [6.823, 9.903, 23.223], [1.66, 10.108, 17.749], [1.571, 2.902, 23.222], [0.402, 5.982, 17.942], [0.319, 6.405, 21.636], [7.327, 9.324, 18.518], [5.412, 6.16, 15.677], [6.922, 3.527, 18.544], [3.042, 2.906, 21.834], [8.293, 9.904, 21.833], [8.29, 6.405, 21.832], [0.085, 6.897, 15.994], [9.66, 8.136, 19.854], [6.339, 4.448, 16.006], [1.588, 4.547, 19.814], [7.969, 4.656, 23.65], [5.569, 2.896, 21.64], [2.221, 4.622, 17.511], [0.318, 2.895, 21.638], [3.137, 1.253, 17.87], [9.311, 3.62, 19.535], [6.821, 2.902, 23.224], [5.686, 10.171, 19.404], [3.026, 8.328, 17.878], [1.128, 6.489, 19.664], [0.662, 2.831, 19.536], [6.672, 2.616, 16.653], [4.156, 4.656, 22.126], [5.286, 2.883, 19.492], [2.719, 8.154, 23.648], [5.57, 9.902, 21.64], [4.256, 9.934, 17.945], [9.407, 1.155, 22.121], [6.822, 6.404, 23.224], [3.042, 9.904, 21.833], [0.278, 4.656, 23.592], [4.157, 8.156, 22.123], [5.529, 1.155, 23.596], [0.278, 1.155, 23.594], [10.305, 8.833, 14.992], [0.682, 10.07, 19.48], [5.387, 1.578, 17.743], [9.407, 8.155, 22.121], [1.85, 8.397, 19.642], [4.772, 10.82, 13.686], [5.672, 2.742, 13.575], [1.212, 8.816, 13.957], [2.987, 6.342, 18.693], [1.262, 2.819, 17.636], [2.311, 1.774, 13.342], [8.264, 2.236, 19.076], [0.086, 5.883, 12.172], [6.503, 3.897, 12.577], [8.307, 7.858, 18.695], [6.911, 7.438, 14.871], [2.279, 4.567, 13.342], [8.379, 1.739, 17.362], [8.266, 9.778, 15.999], [3.242, 8.501, 11.408], [2.617, 5.731, 14.662], [3.222, 0.735, 14.406], [6.92, 5.321, 13.418], [6.859, 1.127, 15.191], [9.666, 1.084, 19.82], [4.324, 1.118, 20.014]]}, "run_times": ["melt and quench of 2 cells with the learned potential PET-MAD, 64 runs (166 atoms): 2,012 to 7,295 s each on 4 vCPUs (AMD EPYC, Intel Xeon).", "r²SCAN relaxation, 128 runs (166 atoms): 103 to 1,021 s each on 16 vCPUs (AMD EPYC, Intel Xeon).", "HSE06 single point, 4 runs (166 atoms): 735 to 802 s each on 16 vCPUs (AMD EPYC, Intel Xeon)."]}